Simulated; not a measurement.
{"formula": "Y3Fe2Ir4", "space_group": "P-1", "property": "plasma frequency and Fermi velocity", "method": {"name": "r²SCAN", "program": "The DFT code and BoltzTraP2 26.3.1", "known_error": "In our tests on 28 metals, its plasma frequencies missed the measured ones by 13% in the median and were mostly too high, most of all in the magnets Fe and FeSn, at 1.7 and 2.6 times the measured."}, "notes": ["BoltzTraP2 interpolated the bands from 7549 irreducible k-points. The sums over the Fermi surface are at 300 K, without spin–orbit coupling. The plasma frequency is Drude's, unscreened. All electrons are taken to have one mean free path λ, which isn't calculated. Correlations that make electrons heavier are left out.", "These are the figures of the magnetic order that is given, and can change much with that order.", "The remaining notes are on the crystal's structure and ground state.", "r²SCAN puts the magnetic metals Cr, Fe and Co too low in energy beside many of their compounds, so one that has been made can seem unstable, most of all where that element is among its competing phases.", "r²SCAN can give a metal moments that are too large, or that the real one lacks, and can choose the wrong order."], "caution": "The crystal's structure or ground state is in some doubt; see the notes after the results.", "values": {"plasma_frequency_eV": 2.51, "rms_fermi_velocity_1e5_m_per_s": 2.68, "resistivity_times_mean_free_path_1e-16_ohm_m2": 23.1, "lowest_plasma_frequency_eV": 2.06, "highest_plasma_frequency_eV": 2.87, "resistivity_times_mean_free_path_along_best_axis_1e-16_ohm_m2": 19.1, "resistivity_times_mean_free_path_along_worst_axis_1e-16_ohm_m2": 31.0, "spin_polarisation_of_current_percent": -18}, "structure": {"cell": {"a": 5.121, "b": 5.171, "c": 13.26, "alpha": 86.78, "beta": 88.28, "gamma": 63.65}, "sites": [["Y", "2i", 0.1514, 0.1726, 0.2108], ["Y", "2i", 0.1658, 0.1716, 0.458], ["Y", "2i", 0.4906, 0.5072, 0.126], ["Fe", "1a", 0, 0, 0], ["Fe", "1d", 0.5, 0, 0], ["Fe", "2i", 0.3452, 0.3282, 0.6664], ["Ir", "1c", 0, 0.5, 0], ["Ir", "1h", 0.5, 0.5, 0.5], ["Ir", "2i", 0.1558, 0.6732, 0.3315], ["Ir", "2i", 0.1914, 0.1504, 0.8361], ["Ir", "2i", 0.3424, 0.8277, 0.6672]], "relaxed_in": "r²SCAN", "starting_structure": "a guess, made by putting other elements into another crystal's structure, and relaxing or resizing it with learned potentials"}, "ground_state": {"method": "r²SCAN", "program": "dft", "energy_above_hull_meV_per_atom": 5, "magnetic_order": "ferrimagnetic", "kind_of_order_is_decided_in_this_method": false}, "notes_on_the_results": {"notes": ["The plasma frequency is 2.87 eV at 14° from b, 2.55 at 14° from the normal to the bc plane and 2.06 normal to the ab plane, with a root mean square of 2.51.", "The resistivity times λ is 19.1 × 10⁻¹⁶ Ω m² at 14° from b, 22.2 at 14° from the normal to the bc plane and 31.0 at 2° from the normal to the ab plane, with a harmonic mean of 23.1.", "The mean plasma frequency is 1.61 eV for the majority spin and 1.93 eV for the minority spin, which add in squares. In these sums the two spins have 0.33 and 0.26 states per eV and atom, with root-mean-square velocities of 2.31 and 3.10 × 10⁵ m/s. With one relaxation time, the current's spin polarisation is 18%, in favour of the minority spin.", "The remaining notes are on the crystal's structure and ground state.", "The magnetic order is undecided, since the lowest states are too close to rank with confidence."]}, "run_times": {"this_property": ["r²SCAN single point with band energies, 40 runs (18 atoms, 288 k-points, spin-polarised): from 83 s (bands at 343 k-points) to 4.9 min (bands at 320 k-points) on 16 vCPUs, summing to 86 min.", "BoltzTraP2, band interpolation and Boltzmann transport, 4 runs (18 atoms): from 3 s (22 bands, 127 irreducible k-points) to 36 s (24 bands, 2,813 irreducible k-points) on 4 vCPUs (Intel Xeon), summing to 50 s.", "BoltzTraP2, band interpolation and Boltzmann transport (18 atoms, 24 bands, 7,549 irreducible k-points): 2.4 min on 32 vCPUs (AMD EPYC).", "Together these used 24 vCPU-hours."]}}